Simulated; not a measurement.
{"material": "amorphous In₈₀W₂₀ oxide", "family": "amorphous oxide semiconductors", "design": {"base": "In", "second": "W", "second_percent": 20, "third": null, "third_percent": 0, "fourth": null, "fourth_percent": 0}, "nominal_atomic_percent": {"In": 28.57, "O": 64.29, "W": 7.14}, "method": "One cell of this glass, which learned potentials quenched from the melt and DFT then relaxed. One cell's values scatter about the glass's. Springs kept the hot anions from pairing. So fast a quench leaves more disorder than a real glass has, and the composition may really crystallise or unmix. VASP then calculated the cells in r²SCAN+rVV10 at one k-point, without spin. A cell counts as relaxed if no force is over 0.15 eV/Å. A learned potential proposes how the ions follow a strain or a field, and directions in which it slides are pinned. That can leave one cell's modulus a fifth too high. The moduli are Voigt's averages, an upper bound. Neighbours are counted within 1.32 times the cation's usual distance to its three nearest anions, and their means are over the cations. The mean bond length averages each kind of bond's median. The formation energy is from the elements' crystals and molecules, whose runs had their own cutoff and k-meshes, with no correction. The electrons' responses are plain r²SCAN's. The spectrum is of independent electrons on a finer mesh, with the empty bands raised by HSE06's shift. Tauc's line is fitted where α is 30,000 to 200,000 per cm, and no gap is given where it ends well below the cells' lowest transitions. The index is at 633 nm, from ε∞ in a finite field, with that spectrum's dispersion.", "check_against_measurements": {"summary": "Against measurements on dense films and bulk glasses of oxides and oxynitrides, this method's mean error, and its root-mean-square error in a change, were: density 1% low and 5% (45 cases); Young's modulus 18% low and 21% (29 cases); index 1% high and 3% (34 cases); dielectric constant κ 3% low and 37% (76 cases); Tauc gap 13% low and 23% (31 cases, and 1 with no value). Over amorphous materials of all sorts, they were 1% high and 2% for 50 bond lengths, and 1% high and 13% for 53 coordination numbers. No formation energy or thermal conductivity was compared.", "properties": {"density": {"bar": "met", "least_change_taken_as_resolved": "12%"}, "Young's modulus": {"bar": "missed, with an error in a change of 21% (23% among films), against a bar of 11% and 64% for predicting no change", "least_change_taken_as_resolved": "26%"}, "refractive index": {"bar": "missed, with an error in a change of 4.1% among films, against a bar of 3.5% and 19% for predicting no change", "least_change_taken_as_resolved": "7%"}, "dielectric constant κ": {"bar": "missed, with an error in a change of 37% (45% among films), against a bar of 15% and 90% for predicting no change", "least_change_taken_as_resolved": "57%"}, "mean bond length": {"bar": "missed, with an error in a change of 2.7% among films, against a bar of 2% and 22% for predicting no change", "least_change_taken_as_resolved": "4%"}, "mean coordination number": {"bar": "missed, with an error in a change of 13% (15% among films), against a bar of 10% and 69% for predicting no change", "least_change_taken_as_resolved": "17%"}}}, "atoms_in_the_cell": {"In": 28, "O": 63, "W": 7}, "density_g_per_cm3": 6.864, "youngs_modulus_gpa": 85.657, "mean_coordination": 5.6, "mean_bond_length_angstrom": 2.104, "formation_energy_ev_per_atom": -1.909, "bulk_modulus_gpa": 81.54, "shear_modulus_gpa": 32.325, "failures": [], "structure_from_the_learned_potential": {"cubic_cell_side_angstrom": 11.022, "positions_angstrom": {"In": [[0.538, 3.114, 1.098], [1.23, 0.675, 3.435], [0.277, 5.276, 3.481], [6.08, 7.266, 0.487], [1.516, 8.482, 3.112], [8.706, 7.63, 2.329], [3.307, 9.558, 0.495], [2.462, 4.129, 8.906], [10.182, 0.546, 6.685], [3.568, 2.224, 0.385], [8.703, 1.661, 9.906], [10.67, 10.104, 0.96], [7.469, 10.254, 4.417], [4.75, 5.42, 6.084], [2.72, 1.025, 8.555], [3.881, 7.376, 8.503], [7.151, 6.667, 7.893], [0.626, 9.162, 8.357], [10.271, 8.348, 5.405], [3.301, 3.346, 3.317], [2.611, 9.819, 5.936], [8.906, 4.726, 11.009], [5.481, 0.189, 9.94], [1.46, 3.08, 5.875], [0.277, 6.913, 0.095], [7.669, 3.053, 7.2], [5.673, 4.111, 9.455], [9.377, 2.043, 3.826]], "O": [[3.372, 5.52, 7.674], [1.997, 4.487, 4.48], [6.317, 9.179, 10.472], [6.694, 5.552, 5.052], [6.15, 6.203, 9.674], [4.588, 0.368, 0.906], [8.424, 3.549, 5.26], [5.889, 9.038, 4.872], [9.629, 10.767, 10.158], [4.564, 3.476, 5.116], [6.13, 4.487, 7.462], [10.792, 5.235, 1.209], [4.67, 2.053, 9.511], [3.911, 4.338, 10.507], [2.945, 2.681, 7.284], [2.197, 7.125, 1.579], [3.912, 0.226, 6.657], [8.571, 9.157, 0.708], [8.586, 7.085, 6.071], [0.082, 1.706, 5.204], [9.79, 2.854, 0.138], [6.744, 10.667, 2.495], [10.14, 5.696, 9.471], [8.443, 8.148, 8.968], [2.795, 1.632, 4.639], [8.626, 5.09, 7.452], [10.709, 8.123, 1.8], [1.925, 5.838, 10.206], [0.652, 4.115, 7.766], [0.559, 7.14, 4.332], [9.248, 1.945, 7.905], [6.969, 1.321, 0.32], [3.536, 10.421, 9.608], [2.116, 2.0, 1.97], [7.64, 3.516, 9.674], [3.885, 7.598, 10.579], [7.541, 2.261, 2.753], [1.126, 0.086, 7.614], [1.861, 2.434, 10.141], [8.054, 6.412, 0.736], [8.554, 0.701, 5.243], [3.355, 8.992, 4.152], [0.175, 7.101, 7.448], [10.422, 0.631, 2.375], [4.907, 2.672, 2.068], [5.392, 7.322, 7.071], [10.431, 5.125, 5.757], [4.398, 6.517, 4.225], [6.593, 7.61, 2.686], [5.997, 1.825, 6.82], [8.974, 8.959, 3.914], [10.03, 9.541, 7.058], [7.368, 10.993, 9.045], [10.769, 3.333, 3.054], [1.713, 10.122, 1.762], [9.055, 5.822, 3.526], [0.902, 9.938, 4.694], [0.625, 8.818, 10.356], [2.441, 4.507, 1.67], [2.464, 8.562, 7.537], [4.49, 8.61, 1.927], [4.806, 5.839, 1.374], [5.468, 0.967, 4.287]], "W": [[8.435, 5.428, 5.166], [6.265, 1.293, 1.985], [4.639, 1.669, 5.677], [3.166, 5.863, 0.677], [8.1, 9.528, 10.014], [10.492, 5.493, 7.636], [5.015, 8.077, 3.618]]}}, "structure_relaxed_by_dft": {"cubic_cell_side_angstrom": 11.005, "positions_angstrom": {"In": [[0.525, 3.114, 1.115], [1.236, 0.679, 3.422], [0.284, 5.281, 3.481], [6.085, 7.244, 0.485], [1.519, 8.47, 3.106], [8.684, 7.638, 2.345], [3.295, 9.536, 0.487], [2.45, 4.125, 8.885], [10.169, 0.546, 6.68], [3.557, 2.212, 0.384], [8.699, 1.652, 9.892], [10.666, 10.102, 0.954], [7.421, 10.257, 4.451], [4.731, 5.423, 6.076], [2.732, 1.017, 8.531], [3.863, 7.389, 8.485], [7.154, 6.638, 7.906], [0.62, 9.145, 8.352], [10.247, 8.352, 5.402], [3.315, 3.361, 3.312], [2.579, 9.84, 5.93], [8.886, 4.727, 10.976], [5.486, 0.176, 9.919], [1.453, 3.076, 5.866], [0.266, 6.91, 0.103], [7.663, 3.04, 7.185], [5.658, 4.081, 9.433], [9.362, 2.041, 3.825]], "O": [[3.355, 5.526, 7.663], [2.005, 4.485, 4.482], [6.312, 9.154, 10.429], [6.669, 5.577, 5.037], [6.172, 6.147, 9.685], [4.583, 0.367, 0.905], [8.392, 3.544, 5.236], [5.875, 8.997, 4.89], [9.648, 10.74, 10.107], [4.576, 3.478, 5.105], [6.11, 4.477, 7.445], [10.768, 5.231, 1.208], [4.67, 2.041, 9.497], [3.898, 4.33, 10.5], [2.97, 2.673, 7.252], [2.172, 7.128, 1.556], [3.919, 0.221, 6.666], [8.551, 9.175, 0.713], [8.582, 7.076, 6.079], [0.085, 1.697, 5.194], [9.792, 2.861, 0.114], [6.706, 10.619, 2.507], [10.123, 5.684, 9.443], [8.458, 8.089, 8.981], [2.803, 1.623, 4.635], [8.612, 5.06, 7.423], [10.685, 8.133, 1.807], [1.909, 5.828, 10.184], [0.66, 4.103, 7.736], [0.559, 7.139, 4.334], [9.259, 1.954, 7.897], [6.975, 1.271, 0.316], [3.539, 10.384, 9.584], [2.115, 2.01, 1.968], [7.626, 3.495, 9.66], [3.891, 7.568, 10.562], [7.532, 2.232, 2.74], [1.142, 0.081, 7.574], [1.86, 2.414, 10.105], [8.066, 6.419, 0.739], [8.532, 0.713, 5.257], [3.342, 9.001, 4.155], [0.187, 7.097, 7.43], [10.41, 0.656, 2.353], [4.902, 2.666, 2.061], [5.398, 7.31, 7.087], [10.423, 5.112, 5.734], [4.349, 6.509, 4.22], [6.568, 7.603, 2.677], [5.989, 1.818, 6.823], [8.936, 8.971, 3.926], [9.997, 9.533, 7.07], [7.379, 10.966, 9.01], [10.753, 3.34, 3.066], [1.718, 10.128, 1.762], [9.05, 5.823, 3.526], [0.875, 9.93, 4.678], [0.668, 8.81, 10.354], [2.413, 4.519, 1.686], [2.455, 8.557, 7.516], [4.464, 8.602, 1.925], [4.795, 5.831, 1.385], [5.457, 0.959, 4.277]], "W": [[8.41, 5.423, 5.161], [6.245, 1.264, 1.984], [4.627, 1.672, 5.678], [3.158, 5.852, 0.667], [8.109, 9.506, 9.989], [10.479, 5.486, 7.605], [4.99, 8.069, 3.618]]}}, "run_times": ["melt and quench on the learned potential PET-MAD-S 1.6, 6 runs (98 atoms): 2,209 to 6,097 s each on 16 vCPUs (AMD EPYC, Intel Xeon).", "r²SCAN+rVV10 relaxation in VASP, 6 runs (98 atoms): 539 to 6,948 s each on 16 vCPUs (AMD EPYC, Intel Xeon).", "r²SCAN response to a field in VASP, 4 runs (98 atoms): 1,405 to 3,675 s each on 16 vCPUs (AMD EPYC, Intel Xeon).", "r²SCAN+rVV10 force constants in VASP, 4 runs (98 atoms): 762 to 1,254 s each on 16 vCPUs (AMD EPYC, Intel Xeon).", "r²SCAN+rVV10 elastic constants in VASP, 6 runs (98 atoms): 1,290 to 2,474 s each on 16 vCPUs (AMD EPYC, Intel Xeon).", "HSE06 levels in VASP, 4 runs (98 atoms): 230 to 367 s each on 16 vCPUs (AMD EPYC, Intel Xeon).", "r²SCAN optical spectrum in VASP, 4 runs (98 atoms): 1,349 to 2,017 s each on 16 vCPUs (AMD EPYC, Intel Xeon)."]}